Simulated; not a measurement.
{"formula": "Na4EuGe2Te6", "space_group": "C2", "property": "Mössbauer parameters", "of": {"nucleus": "151Eu"}, "method": {"name": "r²SCAN+rVV10", "program": "dft", "known_error": "In our tests its isomer shifts missed 26 measured ones by 1.3 mm/s on average, of a range of 14."}, "notes": ["The parameters are for atoms at rest. Velocities are for the γ ray of 21.54 keV. The coupling is eQVzz, for the ground level's tabulated quadrupole moment Q of +903 mb (Stone, IAEA, INDC(NDS)-0833, 2021).", "The isomer shift is against EuF₃, from the density at the nucleus by a straight line that is fitted to the measured shifts of 26 sites. It spreads the shifts of Eu(II) about half as widely again as they are measured. For Eu(III) it has held only in oxides and a fluoride. Beside Cl and Br, r²SCAN left that ion partly divalent, and its shift 4 mm/s too low. We haven't compared this nucleus's calculated couplings with measured ones.", "Spin–orbit coupling is left out, which can move the gradients at and beside Eu and Te. In our tests it moved some heavy elements' by next to nothing, and Bi's in Bi₂Se₃ by over half.", "The gradients are those of the magnetic state, whose order, uneven filling of the orbitals or slight distortion can give a site a gradient or an asymmetry that the structure's symmetry forbids.", "The remaining notes are on the crystal's structure and ground state.", "r²SCAN can make the volume of a compound of divalent Eu 5% too small.", "r²SCAN puts europium's filled 4f states too high, so the real gap may be much wider than r²SCAN's.", "The ground state's band edges weren't searched for again with spin–orbit coupling, so its gap with that may be too wide. The ground state's two gaps alone don't show whether spin–orbit coupling has inverted the bands.", "With spin–orbit coupling a gap in r²SCAN+rVV10 is usually too narrow, unless the bands are inverted, so it needn't be nearer the real one than the gap without.", "r²SCAN+rVV10 can choose the wrong magnetic order, or give one to a crystal that really has none."], "values": {"sites": {"Eu": {"isomer_shift_mm_per_s": -11.2, "quadrupole_coupling_mm_per_s": -2.75, "Vzz_1e21_V_per_m2": -2.18, "asymmetry": 0.01, "Vzz_axis": "at 51° to its shortest bond (to Te)"}}}, "structure": {"cell": {"a": 7.644, "b": 13.23, "c": 8.425, "beta": 107.56}, "sites": [["Na", "2a", 0, -0.0014, 0], ["Na", "2a", 0, 0.3334, 0], ["Na", "2a", 0, 0.6676, 0], ["Na", "2b", 0, 0.5, 0.5], ["Eu", "2b", 0, 0.8332, 0.5], ["Ge", "4c", 0.0503, 0.1664, 0.6527], ["Te", "4c", 0.2411, 0.1662, 0.2521], ["Te", "4c", 0.2433, 0.3284, 0.7477], ["Te", "4c", 0.2445, 0.0049, 0.7489]], "relaxed_in": "r²SCAN+rVV10", "starting_structure": "a guess, made by putting other elements into another crystal's structure, and relaxing or resizing it with learned potentials"}, "ground_state": {"method": "r²SCAN+rVV10", "program": "dft", "energy_above_hull_meV_per_atom": 0, "magnetic_order": "antiferromagnetic"}, "notes_on_the_results": {"notes": ["No hyperfine field is given, since in our tests at Eu and Gd its contact part was 3 to 8 times the whole measured field.", "The remaining notes are on the crystal's structure and ground state.", "The spins lie 7.6 Å or more apart and hardly couple, so they would be paramagnetic at all but the lowest temperatures."]}, "run_times": {"this_property": ["r²SCAN+rVV10 single point with electric field gradients (26 atoms, 48 k-points, spin-polarised): 95 s on 16 vCPUs (AMD EPYC)."]}}